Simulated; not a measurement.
{"title": "Ta dissolved in ScAl", "series": ["Guests in ScAl, on the Al site", "Guests in ScAl, on the Sc site", "Ta in intermetallic compounds, on a host atom's site"], "method": "Plane-wave PAW DFT in our DFT code, in a neutral periodic cell of the ideal crystal, of fixed size, at 0 K, with no zero-point energy or spin–orbit coupling. The learned potential PET-OMat-S 1.0 proposed starting structures, and gives none of the values. r²SCAN relaxed them with quicker settings: a 2×2×2 k-mesh, a smearing of 0.2 eV, coarser grids, larger cores for a host's late metals, and plane waves that fade out around 390 eV. r²SCAN's energies are single points at those structures, on a 5×5×5 mesh (interpolated from a coarser one) with that cutoff at 390 eV and a search for lower electronic and magnetic states, and are extrapolated from a smearing of 0.1 eV to none. PBEsol, RPBE and optB86b-vdW gave single points on the coarse mesh, with spin only where r²SCAN has moments and with those structures stretched to each one's own lattice, and take r²SCAN's correction for the mesh. Tantalum has 13 valence electrons.", "definitions": "A solution energy is that of putting one guest atom in the crystal, and is positive where that costs energy. The guest comes from body-centred cubic Ta. A removed host atom goes to a reservoir at either of two limits. Each is where the host meets that pure element (hexagonal close-packed Sc; face-centred cubic Al) or, if that comes first, where the other element's vacancies cost nothing. Each method has its own limits, which are named as in r²SCAN. These are outer bounds, which ignore antisites, the host's other compounds and any that the guest would form. A relaxation volume is by how much the defect would swell a free crystal, from the cell's pressure. The strain energy is roughly what that swelling would take off the solution energy, and hasn't been taken off. A route's highest saddle includes the making of any vacancy, and so is its activation energy in equilibrium, along its easiest direction. Routes and sites that aren't listed aren't compared, and may be lower.", "known_errors": "These solution energies haven't been checked against measurements. In compounds, activation energies were on average 51% off the measured ones, and 9 of 10 were too high. That misses our mark for the values. In tests, a final mesh 1.6 times as dense moved 9 solution energies by 0.03 eV on average (0.9% of their size, and 0.06 eV at most). Cells of twice the size moved 15 solution energies by 0.05 eV on average (1.4% of their size, and 0.19 eV at most). VASP in our DFT code's place moved 9 solution energies by 0.01 eV on average (0.3% of their size, and 0.03 eV at most).", "doubts": ["Some of these results are doubtful; see the notes after them."], "host": {"name": "ScAl", "structure": "CsCl type", "space_group": "Pm-3m (221)", "r²SCAN lattice constants, Å": [3.371, 3.371, 3.371], "r²SCAN bulk modulus, GPa": 81, "supercell": "108 sites, at least 14.3 Å from their images", "formation energy, eV per atom": {"r²SCAN": -0.49, "PBEsol": -0.47, "RPBE": -0.43, "optB86b-vdW": -0.48}, "r²SCAN mean Bader charges, e": {"Sc": 1.28, "Al": -1.28}, "r²SCAN chemical potentials, in eV from the pure elements'": {"Sc-rich": {"Sc": 0.0, "Al": -0.98}, "Al-rich": {"Sc": -0.98, "Al": 0.0}}}, "sites": {"on the Sc site": {"solution energy, eV": {"against pure Sc": {"r²SCAN": 1.41, "PBEsol": 1.4, "RPBE": 1.34, "optB86b-vdW": 1.44}, "Sc-rich": {"r²SCAN": 1.41, "PBEsol": 1.4, "RPBE": 1.34, "optB86b-vdW": 1.44}, "Al-rich": {"r²SCAN": 0.43, "PBEsol": 0.46, "RPBE": 0.47, "optB86b-vdW": 0.48}}, "agreement": "r²SCAN, PBEsol, RPBE and optB86b-vdW put its value against pure Sc from 1.34 to 1.44 eV, a spread of 7% of r²SCAN's value.", "in r²SCAN": {"guest's nearest atoms' distances, Å": {"Al": [2.85, 2.85, 2.85, 2.85, 2.85, 2.85, 2.85, 2.85], "Sc": [3.34, 3.34, 3.34, 3.34, 3.34, 3.34]}, "guest's Bader charge, e": -0.59, "guest's Bader volume, Å³": 24.4, "guest's moment, μB": 0.0, "relaxation volume, Å³": -7.5, "those distances in the perfect crystal, Å": {"Al": [2.92, 2.92, 2.92, 2.92, 2.92, 2.92, 2.92, 2.92], "Sc": [3.37, 3.37, 3.37, 3.37, 3.37, 3.37]}, "guest's distance from the site, Å": 0.0, "largest move of a host atom, Å": 0.07, "strain energy of the fixed cell, eV": 0.01, "atoms around the guest (x y z from it, Å)": "Al 1.65 1.65 1.65; Al 1.65 -1.65 1.65; Al 1.65 1.65 -1.65; Al -1.65 1.65 -1.65; Al -1.65 1.65 1.65; Al -1.65 -1.65 -1.65; Al 1.65 -1.65 -1.65; Al -1.65 -1.65 1.65; Sc 0.00 -3.34 0.00; Sc -3.34 0.00 0.00; Sc 3.34 0.00 0.00; Sc 0.00 0.00 3.34; Sc 0.00 3.34 0.00; Sc 0.00 0.00 -3.34"}}, "on the Al site": {"solution energy, eV": {"against pure Al": {"r²SCAN": 0.61, "PBEsol": 0.69, "RPBE": 0.54, "optB86b-vdW": 0.64}, "Sc-rich": {"r²SCAN": -0.38, "PBEsol": -0.25, "RPBE": -0.32, "optB86b-vdW": -0.31}, "Al-rich": {"r²SCAN": 0.61, "PBEsol": 0.69, "RPBE": 0.54, "optB86b-vdW": 0.64}}, "agreement": "r²SCAN, PBEsol, RPBE and optB86b-vdW put its value against pure Al from 0.54 to 0.69 eV, a spread of 25% of r²SCAN's value.", "in r²SCAN": {"guest's nearest atoms' distances, Å": {"Sc": [2.93, 2.94, 2.94, 2.94, 2.94, 2.94, 2.94, 2.94], "Al": [3.24, 3.24, 3.24, 3.24, 3.24, 3.24]}, "guest's Bader charge, e": -1.29, "guest's Bader volume, Å³": 27.6, "guest's moment, μB": 0.0, "relaxation volume, Å³": 5.2, "those distances in the perfect crystal, Å": {"Sc": [2.92, 2.92, 2.92, 2.92, 2.92, 2.92, 2.92, 2.92], "Al": [3.37, 3.37, 3.37, 3.37, 3.37, 3.37]}, "guest's distance from the site, Å": 0.0, "largest move of a host atom, Å": 0.13, "strain energy of the fixed cell, eV": 0.0, "atoms around the guest (x y z from it, Å)": "Sc -1.69 1.70 1.69; Sc 1.69 1.69 -1.70; Sc -1.69 -1.69 -1.70; Sc -1.69 1.70 -1.69; Sc 1.70 -1.69 1.70; Sc 1.69 1.70 1.69; Sc 1.69 -1.69 -1.70; Sc -1.70 -1.69 1.69; Al 3.24 0.00 0.00; Al 0.00 -3.24 0.00; Al 0.00 3.24 0.00; Al 0.00 0.00 3.24; Al -3.24 0.00 0.00; Al 0.00 0.00 -3.24"}}}, "compared": {"Sc-rich": {"lowest of these sites": {"r²SCAN": "Al site", "PBEsol": "Al site", "RPBE": "Al site", "optB86b-vdW": "Al site"}, "each route's highest saddle over the guest on its lowest site, eV": {"by Sc vacancies": {"r²SCAN": 4.72, "PBEsol": 4.55, "RPBE": 4.13, "optB86b-vdW": 4.49}, "by Al vacancies": {"r²SCAN": 3.5, "PBEsol": 3.45, "RPBE": 3.05, "optB86b-vdW": 3.31}}, "lowest of these routes": {"r²SCAN": "by Al vacancies", "PBEsol": "by Al vacancies", "RPBE": "by Al vacancies", "optB86b-vdW": "by Al vacancies"}}, "Al-rich": {"lowest of these sites": {"r²SCAN": "Sc site", "PBEsol": "Sc site", "RPBE": "Sc site", "optB86b-vdW": "Sc site"}, "each route's highest saddle over the guest on its lowest site, or in a pair with a vacancy where that lies lower, eV": {"by Sc vacancies": {"r²SCAN": 1.94, "PBEsol": 1.98, "RPBE": 1.64, "optB86b-vdW": 1.79}, "by Al vacancies": {"r²SCAN": 4.66, "PBEsol": 4.61, "RPBE": 4.01, "optB86b-vdW": 4.41}}, "such a pair's depth under the lowest site, with its vacancy paid for and with no clusters, eV": {"on Sc sites": {"r²SCAN": -0.06, "PBEsol": -0.16, "RPBE": 0.03, "optB86b-vdW": -0.01}}, "lowest of these routes": {"r²SCAN": "by Sc vacancies", "PBEsol": "by Sc vacancies", "RPBE": "by Sc vacancies", "optB86b-vdW": "by Sc vacancies"}}}, "notes_on_the_results": {"doubts": ["The route by Al vacancies has doubts, which its own record lists."]}, "run_times": ["r²SCAN relaxation of the perfect supercell, in our DFT code (108 atoms): 83 s on 16 vCPUs (AMD EPYC).", "r²SCAN single points at the full cutoff, on the fine mesh with a search for lower electronic states, and on the coarse mesh, in our DFT code, 3 runs (108 atoms): 26 to 36 s each on one H100.", "single points in PBEsol, RPBE, optB86b-vdW, in our DFT code, 3 runs (108 atoms): 9 to 13 s each on one H100.", "relaxations of a reference crystal or molecule in each functional, in our DFT code, 8 runs (1 to 2 atoms): 5 to 22 s each on 8 vCPUs (AMD EPYC, Intel Xeon).", "a search for single sites' forms with the learned potential PET-OMat-S 1.0, which only proposes structures, 2 runs (108 atoms): 34 s each on 4 vCPUs (AMD EPYC).", "r²SCAN relaxations of one site, in our DFT code, 2 runs (108 atoms): 199 to 237 s each on 8 vCPUs (Intel Xeon)."]}